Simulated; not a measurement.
{"formula": "Hf3MnIr2", "space_group": "P4/mmm", "property": "Bader charges", "method": {"name": "r²SCAN, with Bader's analysis of the density", "program": "our DFT code", "known_error": "In our tests on over 100 crystals, our DFT code's and VASP's mean charges of an element differed by 0.01 e in the median, and by about 0.3 e at most, in perchlorates, where our DFT code's match a calculation with all the electrons."}, "notes": ["Sites are numbered by element in the order of the structure's list, and are given only where an element's atoms differ by 0.05 e or more.", "A Bader charge is not an oxidation state: in a salt it's usually smaller, and in an alloy it also counts how the atoms share the space.", "Our own script averages the atoms' charges, and gives any maximum of the density on a bond between two like atoms of a non-metal or metalloid to those atoms.", "Electrons between the atoms, as in an electride, count as an atom's unless the density has a maximum there.", "The values leave out spin–orbit coupling."], "values": {"mean_charges_e": {"Hf": 1.57, "Mn": -1.04, "Ir": -1.83}, "charges_of_unlike_sites_e": {"Hf1": 1.79, "Hf2": 1.45}, "mean_basin_volumes_Å3": {"Hf": 12.9, "Mn": 16.9, "Ir": 22.5}}, "structure": {"cell": {"a": 3.259, "c": 9.483}, "sites": [["Hf", "1a", 0, 0, 0], ["Hf", "2g", 0, 0, 0.3413], ["Mn", "1d", 0.5, 0.5, 0.5], ["Ir", "2h", 0.5, 0.5, 0.1659]], "relaxed_in": "r²SCAN", "starting_structure": "a calculated one from the Alexandria database"}, "ground_state": {"method": "r²SCAN", "program": "our DFT code", "energy_above_hull_meV_per_atom": 72, "magnetic_order": "none"}, "run_times": {"this_property": ["Our DFT code, r²SCAN single point with Bader charges (6 atoms, 864 k-points): 25 s on 4 vCPUs (Intel Xeon)."]}}